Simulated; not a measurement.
{"formula": "Na2CeMnCl8", "space_group": "P2/m", "property": "refractive index and optical absorption", "method": {"name": "r²SCAN+U+rVV10 by independent particles, moved to HSE06's gap, without excitons, local fields, phonons or spin–orbit coupling", "program": "dft", "known_error": "We have no test on magnets, and in our tests on 54 other crystals with direct gaps over 1.2 eV, it missed the refractive index measured below the gap by 3% on average."}, "notes": ["HSE06 can hold up moments and open a false gap in a compound that is really a metal, as many with one d electron or a mixed valence are.", "The onsets share the error of HSE06's gap. We have no test on such magnets, and in our tests on 44 magnetic insulators of 3d metals HSE06 missed the measured gap by 0.7 eV on average.", "Coordinates of k are in the reciprocal axes of the conventional cell.", "The remaining notes are on the crystal's structure and ground state.", "In our tests on five chlorides and bromides, the gap in r²SCAN with a U was up to 1.5 eV too narrow.", "r²SCAN+U+rVV10 can choose the wrong magnetic order, or give one to a crystal that really has none."], "caution": "Some of these results are doubtful; see the notes after them.", "structure": {"cell": {"a": 6.083, "b": 7.981, "c": 6.39, "beta": 93.16}, "sites": [["Na", "2i", 0, 0.2682, 0], ["Ce", "1g", 0.5, 0, 0.5], ["Mn", "1h", 0.5, 0.5, 0.5], ["Cl", "2m", 0.2435, 0, 0.1601], ["Cl", "2n", 0.2609, 0.5, 0.1908], ["Cl", "4o", 0.2691, 0.2498, 0.6523]], "relaxed_in": "r²SCAN+U+rVV10 (U = 1.7 eV on Mn)", "starting_structure": "a calculated one from the Alexandria database"}, "values": {"refractive_index_at_long_wavelengths": 1.88, "electronic_permittivity": 3.52, "refractive_index_at_589_nm": 1.8, "refractive_index_at_589_nm_by_polarisation": {"along b": 1.59, "at 39° from a": 1.87, "at 43° from c": 1.92}, "birefringence_at_long_wavelengths": 0.201, "birefringence_at_589_nm": 0.335, "abbe_number": null, "onset_of_direct_absorption_at_1_per_μm_eV": 1.66, "onset_above_band_gap_eV": 0.15, "onset_of_direct_absorption_at_10_per_μm_eV": 1.72, "direct_absorption_at_589_nm_per_μm": 0.78, "efficiency_of_an_ideal_solar_cell_0.5_μm_thick_by_direct_absorption_percent": 22.2}, "ground_state": {"method": "r²SCAN+U+rVV10", "program": "dft", "energy_above_hull_meV_per_atom": 37, "magnetic_order": "ferromagnetic", "kind_of_order_is_decided_in_this_method": false}, "notes_on_the_results": {"notes": ["Every transition is moved up by 1.06 eV, which makes the least direct gap 1.53 eV, as in HSE06. The band gap in HSE06 is 1.50 eV, and without phonons nothing is absorbed between the two.", "The transition across r²SCAN+U+rVV10's least direct gap, at the zone-boundary point k = (0.5, 0.5, 0), is forbidden or nearly so: its Kane energy 2|p|²/m is under 0.01 eV. No transition at that point up to 3.0 eV higher has a mean Kane energy of 1 eV.", "Some polarisation reaches 1 per μm at 1.65 eV, and at 2.52 eV all of them do, a spread of 0.87 eV. The first polarisation lies along b and the last at 27° from c, 90° apart. In between, the strongest absorption falls back to 0.29 per μm, at 2.20 eV.", "Up to 9 eV, the mean ε₂, smoothed by 0.1 eV, has peaks of 1.6 at 1.8 eV, 1.3 at 3.3 eV, 1.6 at 5.4 eV and 2.4 at 7.5 eV.", "Light of 589 nm lies above the direct gap, so the index there is the real part of a complex one, which we haven't tested and which can change fast with the wavelength. The mean index rises by 0.2849 from 656 to 486 nm, for an Abbe number of 2.8, which doesn't count, since the crystal absorbs at or near those wavelengths.", "Sunlight (AM1.5G) offers 28.9 mA/cm² above the band gap of 1.50 eV, of which a film 500 nm thick on a mirror, with no reflection at its front, absorbs 20.2. With only the radiative loss of a perfect absorber with that gap, a film's efficiency would be 22.2%. That is as uncertain as the absorption near the edge.", "The shift exceeds the gap that it corrects, so the strength of the absorption near the edge is uncertain. Where that absorption is strong, the index is uncertain too, even at long wavelengths. In a magnet one shift for all transitions is crude, and those within an ion's own shell, which colour many such crystals, are missing. r²SCAN+U+rVV10 misplaces the f levels of Ce, so the transitions from or to them are unreliable.", "The remaining notes are on the crystal's structure and ground state.", "The magnetic order is undecided, since the lowest states are too close to rank with confidence."]}, "run_times": {"this_property": ["HSE06 single point with band energies (12 atoms, 24 k-points, bands at 4 k-points, spin-polarised): 2.9 min on 16 vCPUs (Intel Xeon).", "r²SCAN+U+rVV10 single point with independent-particle optics, 2 runs (12 atoms, 128 k-points, spin-polarised): 21 s (1 k-point for the optics, 33 empty bands) and 3.6 min (74 empty bands, k·p interpolation between the k-points) on 16 vCPUs (AMD EPYC).", "Together these used 1.8 vCPU-hours."]}}